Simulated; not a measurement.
{"formula": "La3CoSi2", "space_group": "Pnma", "property": "band gap", "method": {"name": "HSE06, without phonons or spin–orbit coupling", "program": "dft", "known_error": "In our tests HSE06 closed several narrow gaps, of up to 0.3 eV, and an optical one of 0.75 eV. A zero can also be false where the real crystal has a lower symmetry."}, "notes": ["The remaining notes are on the crystal's structure and ground state.", "r²SCAN puts the magnetic metals Cr, Fe and Co too low in energy beside many of their compounds, so one that has been made can seem unstable, most of all where that element is among its competing phases.", "r²SCAN can give a metal moments that are too large, or that the real one lacks, and can choose the wrong order."], "caution": "The crystal's structure or ground state is in some doubt; see the notes after the results.", "values": {"band_gap_eV": 0.0}, "structure": {"cell": {"a": 12.116, "b": 4.306, "c": 11.714}, "sites": [["La", "4c", 0.0592, 0.25, 0.1255], ["La", "4c", 0.2176, 0.25, 0.799], ["La", "4c", 0.3827, 0.25, 0.0578], ["Co", "4c", 0.1298, 0.25, 0.3613], ["Si", "4c", 0.2965, 0.25, 0.4881], ["Si", "4c", 0.4673, 0.25, 0.817]], "relaxed_in": "r²SCAN", "starting_structure": "a calculated one from the Alexandria database"}, "ground_state": {"method": "r²SCAN", "program": "dft", "energy_above_hull_meV_per_atom": 29, "band_gap_eV": 0.0, "magnetic_order": "antiferromagnetic", "kind_of_order_is_decided_in_this_method": false}, "notes_on_the_results": {"notes": ["The remaining notes are on the crystal's structure and ground state.", "The magnetic order is undecided, since the lowest states are too close to rank with confidence."]}, "run_times": {"this_property": ["HSE06 single point with band energies (48 atoms, 4 k-points, bands at 11 k-points, spin-polarised): 66 min on 32 vCPUs (AMD EPYC).", "HSE06 single point, with its SCF unconverged, 2 runs (48 atoms, 4 k-points, spin-polarised): 5.2 to 12 min each on 32 vCPUs (AMD EPYC).", "Together these used 44 vCPU-hours."]}}